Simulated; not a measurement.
{"formula": "Bi2GeSe4", "space_group": "R-3m", "property": "effective masses", "method": {"name": "r²SCAN+rVV10 without spin–orbit coupling or phonons, as the bare bands' conductivity masses, averaged over each edge's carriers at 300 K", "program": "The DFT code and BoltzTraP2 26.3.1", "known_error": "In our tests on two lead chalcogenides, of whose gaps spin–orbit coupling takes much, masses without it were about four times the measured ones or more."}, "notes": ["A carrier's mass is the harmonic mean over directions.", "The distance to the next band is the least at one k-point, among the states within 0.1 eV of the edge.", "Coordinates of k are in the reciprocal axes of the conventional cell.", "The remaining notes are on the crystal's structure and ground state.", "The ground state's two gaps alone don't show whether spin–orbit coupling has inverted the bands.", "Without spin–orbit coupling, the gap in r²SCAN+rVV10 of a compound of Pb, Bi or Po can be far wider than the real one, as it is in PbTe and Bi₂Te₃.", "With spin–orbit coupling a gap in r²SCAN+rVV10 is usually too narrow, unless the bands are inverted, so it needn't be nearer the real one than the gap without."], "caution": "Some of these results are doubtful; see the notes after them.", "values": {"electron_mass_mₑ": 0.2, "electron_masses_by_direction_mₑ": {"in the ab plane": 0.15, "along c": 0.89}, "electron_density_of_states_mass_mₑ": 0.24, "effective_density_of_conduction_states_at_300_K_per_cm3": 2.9e+18, "conduction_bottom_at": "zone-boundary point k = (0, 0, 1.5)", "distance_to_the_next_conduction_band_eV": 0.67, "hole_mass_mₑ": 0.32, "hole_masses_by_direction_mₑ": {"in the ab plane": 0.26, "along c": 0.63}, "hole_density_of_states_mass_mₑ": 0.33, "effective_density_of_valence_states_at_300_K_per_cm3": 4.8e+18, "valence_top_at": "zone-boundary point k = (0, 0, 1.5)", "distance_to_the_next_valence_band_eV": 0.72}, "structure": {"cell": {"a": 4.092, "c": 39.117}, "sites": [["Bi", "6c", 0, 0, 0.4237], ["Ge", "3a", 0, 0, 0], ["Se", "6c", 0, 0, 0.1307], ["Se", "6c", 0, 0, 0.2935]], "relaxed_in": "r²SCAN+rVV10", "starting_structure": "a calculated one from the Alexandria database"}, "ground_state": {"method": "r²SCAN+rVV10", "program": "dft", "energy_above_hull_meV_per_atom": 27, "magnetic_order": "none"}, "notes_on_the_results": {"notes": ["Spin–orbit coupling, which is left out, takes much of HSE06's gap, so the real masses may be far from these, and even several times lighter.", "Spin–orbit coupling may invert these bands, which would make these masses false."]}, "run_times": {"this_property": ["r²SCAN+rVV10 single point with band energies, 2 runs (7 atoms, 128 k-points): 9 s (bands at 51 k-points) and 14 s (bands at 42 k-points) on 4 vCPUs (AMD EPYC).", "r²SCAN+rVV10 single point with band energies, 4 runs (7 atoms, 128 k-points): from 11 s (bands at 215 k-points) to 21 s (bands at 320 k-points) on 16 vCPUs, summing to 65 s.", "BoltzTraP2, band interpolation and Boltzmann transport (7 atoms, 3 bands, 542 irreducible k-points): 20 s on 4 vCPUs (Intel Xeon).", "Together these used 20 vCPU-minutes."]}}